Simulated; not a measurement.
{"formula": "Ca2ZrTiAs4", "space_group": "P2/m", "property": "Bader charges", "method": {"name": "r²SCAN, with Bader's analysis of the density", "program": "our DFT code", "known_error": "In our tests on over 100 crystals, our DFT code's and VASP's mean charges of an element differed by 0.01 e in the median, and by about 0.3 e at most, in perchlorates, where our DFT code's match a calculation with all the electrons."}, "notes": ["A Bader charge is not an oxidation state: in a salt it's usually smaller, and in an alloy it also counts how the atoms share the space.", "Our own script averages the atoms' charges, and gives any maximum of the density on a bond between two like atoms of a non-metal or metalloid to those atoms.", "Electrons between the atoms, as in an electride, count as an atom's unless the density has a maximum there."], "values": {"mean_charges_e": {"Ca": 1.4, "Zr": 1.82, "Ti": 1.59, "As": -1.55}, "mean_basin_volumes_Å3": {"Ca": 13.6, "Zr": 14.3, "Ti": 10.9, "As": 31.3}}, "structure": {"cell": {"a": 6.746, "b": 3.899, "c": 7.113, "beta": 108.46}, "sites": [["Ca", "1a", 0, 0, 0], ["Ca", "1e", 0.5, 0.5, 0], ["Zr", "1f", 0, 0.5, 0.5], ["Ti", "1g", 0.5, 0, 0.5], ["As", "2m", 0.2493, 0, 0.7226], ["As", "2n", 0.2695, 0.5, 0.2831]], "relaxed_in": "r²SCAN", "starting_structure": "a calculated one from the Alexandria database"}, "ground_state": {"method": "r²SCAN", "program": "our DFT code", "energy_above_hull_meV_per_atom": 13, "magnetic_order": "none"}, "run_times": {"this_property": ["Our DFT code, r²SCAN single point with Bader charges (8 atoms, 490 k-points): 17 s on 16 vCPUs (AMD EPYC)."]}}